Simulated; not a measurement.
{"formula": "Nb2CAs", "space_group": "P6_3/mmc", "property": "the elastic constants, and the bulk, shear and Young's moduli", "method": {"name": "small strains, starting from the crystal as relaxed in BLYP", "program": "our DFT code", "run_in": "BLYP", "as_run": ["Our DFT code strained the relaxed crystal, in BLYP."], "in_general": "The cell is strained slightly along each independent direction, its atoms are relaxed, and the elastic constants are read from the stresses, in the ground state's own method and magnetic order. The moduli are Hill's means for a dense polycrystal at 0 K. They say how a perfect crystal gives at first, and nothing of when it yields or breaks. Our DFT code, VASP or ABINIT gives the forces and stresses, and our own scripts fit the constants to them. Outside our DFT code they also relax the atoms, and they correct VASP's stress for its cutoff."}, "notes": ["Our DFT code strained the relaxed crystal, in BLYP."], "structure": {"cell": {"a": 3.399, "c": 12.072}, "sites": [["Nb", "4f", "1/3", "2/3", 0.5936], ["C", "2a", 0, 0, 0], ["As", "2c", "1/3", "2/3", 0.25]], "relaxed_in": "BLYP", "starting_structure": "a calculated one from the Materials Project"}, "values": {"bulk_modulus_in_GPa": 181, "shear_modulus_in_GPa": 108, "Young's_modulus_in_GPa": 270}, "notes_on_the_results": {"notes": ["Elastic constants in GPa (atoms relaxed under strains of about 2%, x along a and y in the plane of a and b): C₁₁ = 296, C₁₂ = 103, C₁₃ = 131, C₃₃ = 313, C₄₄ = 137.", "A polycrystal, by Hill's mean: bulk modulus 181 GPa, shear modulus 108 GPa, Young's modulus 270 GPa, Poisson's ratio 0.25."]}, "run_times": {"this_calculation": ["Our DFT code, BLYP relaxation in a fixed cell for the elastic constants, 4 runs (8 atoms, 2,400 k-points): from 14 s (3 steps) to 49 s (5 steps) on 16 vCPUs, summing to 2.1 min."]}}